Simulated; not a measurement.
{"material": "Sn(100) on TiSi(110) (FeB structure)", "family": "metal films on silicides and a germanide", "design": {"metal": "Sn(100)", "substrate": "TiSi(110)"}, "interface": "Sn(100) on TiSi(110) (FeB structure)", "metal_structure": "β-tin", "model": "A clean film on a clean face, at 0 K. It is strained to a common cell with at least six of its atoms to a layer, and never to a smaller one or a multiple of that, even where the two lattices match, so it usually meets the face at many different sites. The work of adhesion is the work to part them, or twice the metal's surface energy if that is less. The contact angle follows from it by the Young–Dupré equation.", "method": "r²SCAN+rVV10 with PAW at 450 eV, in the DFT code. The learned potential PET-MAD searched for the face's reconstruction and the film's placing, and DFT relaxed the lowest that it found, with the ceramic's lower half held and the film's outer layers rigid. There is no dipole correction. Each material's crystal and surface energy, and an insulator's band edges, were calculated once beforehand, and aren't among this design's timed runs.", "check_against_measurements": {"summary": "No measurement of wetting was found for these crystals, so the values are unchecked. On insulating oxides and halides, the same method's changes were 0.73 J/m² off, against 0.84 for predicting none.", "properties": {}}, "caution": "Some of these results are doubtful; see the notes after them.", "work_of_adhesion_J_per_m2": 1.19, "work_to_part_J_per_m2": 1.66, "work_to_part_before_sides_relax_J_per_m2": 2.0, "work_to_part_by_PET_MAD_J_per_m2": 1.37, "given_back_as_sides_relax_J_per_m2": {"film": 0.25, "ceramic": 0.09}, "contact_angle_degrees": 0, "metal_surface_energy_J_per_m2": 0.59, "ceramic_surface_energy_mean_of_both_faces_J_per_m2": 2.13, "first_layer_above_highest_ceramic_atom_angstrom": 1.89, "first_layer_to_nearest_ceramic_atom": {"Sn–Ti": {"least_angstrom": 2.75, "mean_angstrom": 2.96, "film_atoms": 12, "film_atoms_near_the_least": 10, "near_means_within_angstrom": 0.35}, "Sn–Si": {"least_angstrom": 2.76, "mean_angstrom": 2.92, "film_atoms": 12, "film_atoms_near_the_least": 10, "near_means_within_angstrom": 0.35}}, "in_the_top_angstrom_of_a_cell_of_the_bare_face": "2 Ti and 2 Si", "area_angstrom2": 111.1, "film_principal_strains": [0.0646, -0.0602], "angle_as_laid_between_film_shortest_in_plane_bond_and_face_shortest_repeat_degrees": 23.1, "k_mesh": [3, 2, 1], "crystals": ["TiSi is indexed in Pnma, with a = 6.490 Å, b = 3.627 Å, c = 4.982 Å, as DFT relaxed it. It started from the Materials Project's entry mp-7092, which PET-MAD relaxed first."], "structure_relaxed_by_PET_MAD": {"cell_angstrom": [[-7.435, 4.982, 0.0], [-7.435, -9.964, 0.0], [0.0, 0.0, 30.826]], "elements": ["Ti", "Ti", "Ti", "Si", "Si", "Si", "Si", "Si", "Si", "Ti", "Ti", "Ti", "Ti", "Ti", "Ti", "Si", "Si", "Si", "Si", "Si", "Si", "Ti", "Ti", "Ti", "Ti", "Ti", "Ti", "Si", "Si", "Si", "Si", "Si", "Si", "Ti", "Ti", "Ti", "Ti", "Ti", "Ti", "Si", "Si", "Si", "Si", "Si", "Si", "Ti", "Ti", "Ti", "Ti", "Ti", "Ti", "Si", "Si", "Si", "Si", "Si", "Si", "Ti", "Ti", "Ti", "Ti", "Ti", "Ti", "Si", "Si", "Si", "Si", "Si", "Si", "Ti", "Ti", "Ti", "Sn", "Sn", "Sn", "Sn", "Sn", "Sn", "Sn", "Sn", "Sn", "Sn", "Sn", "Sn", "Sn", "Sn", "Sn", "Sn", "Sn", "Sn", "Sn", "Sn", "Sn", "Sn", "Sn", "Sn", "Sn", "Sn", "Sn", "Sn", "Sn", "Sn", "Sn", "Sn", "Sn", "Sn", "Sn", "Sn", "Sn", "Sn", "Sn", "Sn", "Sn", "Sn", "Sn", "Sn", "Sn", "Sn", "Sn", "Sn"], "positions_angstrom": [[-11.619, -4.445, 5.5], [-4.183, 0.537, 5.5], [-4.183, -4.445, 5.5], [-10.778, -1.948, 5.557], [-10.778, -6.93, 5.557], [-3.343, -1.948, 5.557], [-14.07, -4.239, 5.789], [-6.635, 0.743, 5.789], [-6.635, -4.239, 5.789], [-5.826, -6.839, 6.436], [-5.826, 3.125, 6.436], [-5.826, -1.857, 6.436], [-8.749, -3.104, 6.877], [-8.749, -8.086, 6.877], [-8.749, 1.878, 6.877], [-8.023, -0.672, 7.066], [-8.023, -5.654, 7.066], [-0.588, -0.672, 7.066], [-11.188, -3.157, 7.554], [-3.753, 1.825, 7.554], [-3.753, -3.157, 7.554], [-10.446, -0.61, 7.901], [-10.446, -5.592, 7.901], [-3.01, -0.61, 7.901], [-13.323, -4.337, 8.375], [-5.887, 0.645, 8.375], [-5.887, -4.337, 8.375], [-5.128, -6.729, 8.849], [-5.128, 3.234, 8.849], [-5.128, -1.748, 8.849], [-8.335, -4.26, 9.093], [-8.335, -9.242, 9.093], [-8.335, 0.722, 9.093], [-7.588, -1.851, 9.51], [-7.588, -6.833, 9.51], [-7.588, 3.131, 9.51], [-10.45, -3.119, 10.026], [-3.012, 1.865, 10.011], [-3.012, -3.119, 10.012], [-9.72, -0.692, 10.397], [-9.723, -5.663, 10.382], [-2.288, -0.683, 10.38], [-12.901, -3.224, 10.693], [-5.465, 1.756, 10.682], [-5.476, -3.222, 10.682], [-4.72, -5.615, 11.124], [-12.148, -5.617, 11.114], [-4.713, -0.636, 11.126], [-7.609, -4.346, 11.57], [-7.604, -9.331, 11.558], [-7.597, 0.621, 11.544], [-6.855, -6.776, 11.958], [-6.831, 3.195, 11.975], [-6.847, -1.787, 11.985], [-10.02, -4.291, 12.397], [-2.576, 0.708, 12.374], [-10.012, 0.704, 12.374], [-9.307, -1.85, 12.642], [-9.311, -6.827, 12.58], [-1.85, -1.847, 12.575], [-12.203, -3.115, 13.196], [-4.792, 1.819, 13.162], [-4.782, -3.142, 13.144], [-11.429, -0.678, 13.651], [-11.442, -5.731, 13.645], [-3.913, -0.76, 13.666], [-7.34, -8.137, 13.88], [-7.414, 1.78, 13.826], [-7.334, -3.115, 13.922], [-6.478, -5.599, 14.12], [-13.93, -5.625, 14.194], [-6.375, -0.562, 14.147], [-15.118, -4.247, 16.454], [-18.576, -9.141, 16.02], [-11.965, -4.777, 16.249], [-15.772, -10.088, 16.224], [-16.932, -1.947, 15.481], [-20.708, -7.197, 16.318], [-16.655, -6.697, 15.508], [-12.742, -1.8, 16.4], [-13.559, -7.687, 16.2], [-9.882, -2.613, 15.426], [-18.758, -4.511, 16.163], [-15.292, 0.376, 16.422], [-18.814, -4.693, 19.266], [-15.159, 0.292, 19.299], [-16.356, -6.386, 19.369], [-12.661, -1.381, 19.322], [-13.815, -7.902, 19.264], [-10.074, -2.903, 19.474], [-17.196, -2.028, 19.448], [-20.883, -7.032, 19.344], [-14.721, -3.72, 19.324], [-18.425, -8.733, 19.323], [-19.557, -0.268, 19.265], [-23.279, -5.28, 19.171], [-14.909, -3.535, 22.392], [-18.626, -8.516, 22.392], [-12.43, -5.195, 22.392], [-16.148, -10.177, 22.392], [-17.387, -1.874, 22.392], [-21.105, -6.856, 22.392], [-16.148, -6.441, 22.392], [-12.43, -1.459, 22.392], [-13.67, -8.101, 22.392], [-9.952, -3.12, 22.392], [-18.626, -4.78, 22.392], [-14.909, 0.202, 22.392], [-18.007, -5.195, 25.326], [-14.289, -0.213, 25.326], [-15.528, -6.856, 25.326], [-11.811, -1.874, 25.326], [-13.05, -8.516, 25.326], [-9.332, -3.535, 25.326], [-15.528, -3.12, 25.326], [-19.246, -8.101, 25.326], [-13.05, -4.78, 25.326], [-16.768, -9.762, 25.326], [-18.007, -1.459, 25.326], [-21.724, -6.441, 25.326]]}, "structure_relaxed_by_DFT": {"cell_angstrom": [[-7.435, 4.982, 0.0], [-7.435, -9.964, 0.0], [0.0, 0.0, 30.826]], "elements": ["Ti", "Ti", "Ti", "Si", "Si", "Si", "Si", "Si", "Si", "Ti", "Ti", "Ti", "Ti", "Ti", "Ti", "Si", "Si", "Si", "Si", "Si", "Si", "Ti", "Ti", "Ti", "Ti", "Ti", "Ti", "Si", "Si", "Si", "Si", "Si", "Si", "Ti", "Ti", "Ti", "Ti", "Ti", "Ti", "Si", "Si", "Si", "Si", "Si", "Si", "Ti", "Ti", "Ti", "Ti", "Ti", "Ti", "Si", "Si", "Si", "Si", "Si", "Si", "Ti", "Ti", "Ti", "Ti", "Ti", "Ti", "Si", "Si", "Si", "Si", "Si", "Si", "Ti", "Ti", "Ti", "Sn", "Sn", "Sn", "Sn", "Sn", "Sn", "Sn", "Sn", "Sn", "Sn", "Sn", "Sn", "Sn", "Sn", "Sn", "Sn", "Sn", "Sn", "Sn", "Sn", "Sn", "Sn", "Sn", "Sn", "Sn", "Sn", "Sn", "Sn", "Sn", "Sn", "Sn", "Sn", "Sn", "Sn", "Sn", "Sn", "Sn", "Sn", "Sn", "Sn", "Sn", "Sn", "Sn", "Sn", "Sn", "Sn", "Sn", "Sn"], "positions_angstrom": [[-11.619, -4.445, 5.5], [-4.183, 0.537, 5.5], [-4.183, -4.445, 5.5], [-10.778, -1.948, 5.557], [-10.778, -6.93, 5.557], [-3.343, -1.948, 5.557], [-14.07, -4.239, 5.789], [-6.635, 0.743, 5.789], [-6.635, -4.239, 5.789], [-5.826, -6.839, 6.436], [-5.826, 3.125, 6.436], [-5.826, -1.857, 6.436], [-8.749, -3.104, 6.877], [-8.749, -8.086, 6.877], [-8.749, 1.878, 6.877], [-8.023, -0.672, 7.066], [-8.023, -5.654, 7.066], [-0.588, -0.672, 7.066], [-11.188, -3.157, 7.554], [-3.753, 1.825, 7.554], [-3.753, -3.157, 7.554], [-10.446, -0.61, 7.901], [-10.446, -5.592, 7.901], [-3.01, -0.61, 7.901], [-13.323, -4.337, 8.375], [-5.887, 0.645, 8.375], [-5.887, -4.337, 8.375], [-5.128, -6.729, 8.849], [-5.128, 3.234, 8.849], [-5.128, -1.748, 8.849], [-8.335, -4.26, 9.093], [-8.335, -9.242, 9.093], [-8.335, 0.722, 9.093], [-7.588, -1.851, 9.51], [-7.588, -6.833, 9.51], [-7.588, 3.131, 9.51], [-10.456, -3.121, 10.022], [-3.018, 1.865, 10.006], [-3.014, -3.116, 10.006], [-9.715, -0.692, 10.405], [-9.724, -5.663, 10.394], [-2.284, -0.681, 10.392], [-12.915, -3.217, 10.694], [-5.483, 1.765, 10.674], [-5.489, -3.221, 10.674], [-4.734, -5.617, 11.128], [-12.17, -5.614, 11.106], [-4.733, -0.63, 11.112], [-7.617, -4.355, 11.568], [-7.613, -9.341, 11.564], [-7.604, 0.62, 11.542], [-6.872, -6.78, 11.954], [-6.853, 3.184, 11.967], [-6.865, -1.792, 11.972], [-10.031, -4.299, 12.411], [-2.597, 0.702, 12.376], [-10.023, 0.716, 12.367], [-9.32, -1.858, 12.641], [-9.328, -6.835, 12.589], [-1.866, -1.847, 12.591], [-12.222, -3.1, 13.192], [-4.824, 1.816, 13.141], [-4.8, -3.128, 13.129], [-11.41, -0.668, 13.652], [-11.46, -5.743, 13.631], [-3.938, -0.758, 13.647], [-7.352, -8.125, 13.869], [-7.423, 1.772, 13.819], [-7.348, -3.125, 13.89], [-6.456, -5.589, 14.103], [-13.946, -5.642, 14.177], [-6.401, -0.578, 14.127], [-14.993, -4.185, 16.434], [-18.57, -9.112, 16.095], [-11.915, -4.806, 16.231], [-15.747, -10.012, 16.246], [-16.926, -1.99, 15.497], [-20.727, -7.17, 16.29], [-16.618, -6.669, 15.533], [-12.733, -1.854, 16.323], [-13.522, -7.646, 16.177], [-9.816, -2.584, 15.446], [-18.793, -4.549, 16.141], [-15.276, 0.365, 16.399], [-18.827, -4.673, 19.216], [-15.147, 0.26, 19.277], [-16.435, -6.463, 19.278], [-12.692, -1.459, 19.274], [-13.793, -7.821, 19.202], [-10.036, -2.875, 19.382], [-17.218, -2.041, 19.353], [-20.884, -7.012, 19.293], [-14.805, -3.841, 19.342], [-18.487, -8.82, 19.232], [-19.551, -0.234, 19.254], [-23.271, -5.248, 19.179], [-14.904, -3.541, 22.329], [-18.622, -8.523, 22.329], [-12.426, -5.202, 22.329], [-16.143, -10.184, 22.329], [-17.382, -1.881, 22.329], [-21.1, -6.862, 22.329], [-16.143, -6.447, 22.329], [-12.426, -1.466, 22.329], [-13.665, -8.108, 22.329], [-9.947, -3.126, 22.329], [-18.622, -4.787, 22.329], [-14.904, 0.195, 22.329], [-18.002, -5.202, 25.263], [-14.284, -0.22, 25.263], [-15.524, -6.862, 25.263], [-11.806, -1.881, 25.263], [-13.045, -8.523, 25.263], [-9.328, -3.541, 25.263], [-15.524, -3.126, 25.263], [-19.241, -8.108, 25.263], [-13.045, -4.787, 25.263], [-16.763, -9.769, 25.263], [-18.002, -1.466, 25.263], [-21.72, -6.448, 25.263]]}, "work_of_adhesion_is_capped": "The calculated work to part is larger than the metal's own work of cohesion, so the work of adhesion is the latter. The work to part is the interface's, and a margin of under about 0.1 J/m² doesn't settle which would break first.", "notes_on_the_results": {"warnings": ["The first layer's atoms have moved sideways against one another by 0.5 Å in rms, so that layer has turned or rearranged under the rest of the film, and the results are for that structure. In PET-MAD this placing takes 1.37 J/m² to part, against a median of 1.35 for all 16.", "The first layer has been pulled out of shape. For 1 of its 12 Sn, the nearest atom of the film's other layers is 3.95 Å away, against 3.03 Å as it was laid. Parting the film just behind that layer wasn't calculated."]}, "run_times": ["search of a film's placings with PET-MAD (120 atoms): 114 s on 16 vCPUs (AMD EPYC).", "r²SCAN+rVV10 relaxation of a slab, 5 runs (48 to 120 atoms): 37 to 485 s each on 16 vCPUs (AMD EPYC)."]}